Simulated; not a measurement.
{"formula": "C10H7F2N3O", "space_group": "P-1", "property": "band gap", "method": {"name": "HSE06, without phonons or spin–orbit coupling, but for the values that name the coupling", "program": "dft", "known_error": "In our tests on crystals of molecules or rare-gas atoms, HSE06's gap was 2 to 4.6 eV narrower than our G₀W₀'s and 3.8 narrower than one measured band gap, though 0.3 above one edge of absorption."}, "notes": ["HSE06's band edges were sought on its k-mesh, at points where the ground state's bands lie at or near their edges, and where its own levels pointed to a narrower gap. So a place that symmetry doesn't fix is usually taken from those bands, and is only rough.", "Coordinates of k are in the reciprocal axes of the conventional cell."], "values": {"band_gap_eV": 4.23, "gap_type": "indirect", "valence_top_at": "zone-boundary point k = (0.5, −0.5, 0)", "conduction_bottom_at": "near k = (0.24, −0.12, 0.21)", "least_direct_gap_eV": 4.29, "least_direct_gap_at": "zone-boundary point k = (0.5, 0.5, 0.5)", "band_gap_with_spin_orbit_eV": 4.23}, "structure": {"cell": {"a": 4.65, "b": 9.672, "c": 10.361, "alpha": 77.29, "beta": 80.61, "gamma": 89.08}, "sites": [["C", "2i", 0.0635, 0.3141, 0.2605], ["C", "2i", 0.1072, 0.1647, 0.1073], ["C", "2i", 0.0961, 0.7588, 0.9619], ["C", "2i", 0.1408, 0.6025, 0.8047], ["C", "2i", 0.1654, 0.4166, 0.6599], ["C", "2i", 0.1896, 0.1973, 0.2196], ["C", "2i", 0.2169, 0.6434, 0.9167], ["C", "2i", 0.2091, 0.153, 0.6909], ["C", "2i", 0.2781, 0.4748, 0.7673], ["C", "2i", 0.3905, 0.8478, 0.435], ["H", "2i", 0.0702, 0.6026, 0.314], ["H", "2i", 0.0046, 0.1257, 0.7574], ["H", "2i", 0.1595, 0.7893, 0.0477], ["H", "2i", 0.208, 0.496, 0.5656], ["H", "2i", 0.2008, 0.8846, 0.4919], ["H", "2i", 0.3502, 0.1354, 0.2714], ["H", "2i", 0.3739, 0.5815, 0.9698], ["O", "2i", 0.4744, 0.4161, 0.8221], ["N", "2i", 0.3042, 0.2871, 0.6406], ["N", "2i", 0.3967, 0.0639, 0.6447], ["N", "2i", 0.4354, 0.7114, 0.44], ["F", "2i", 0.1467, 0.3453, 0.3692], ["F", "2i", 0.2333, 0.0541, 0.0633]], "relaxed_in": "r²SCAN+rVV10", "starting_structure": "a measured one from the Crystallography Open Database"}, "ground_state": {"method": "r²SCAN+rVV10", "program": "dft", "energy_above_hull_meV_per_atom": 338, "band_gap_eV": 3.42, "magnetic_order": "none"}, "notes_on_the_results": {"notes": ["Spin–orbit coupling doesn't change the gap in r²SCAN on this structure, and so is taken not to change HSE06's.", "The remaining notes are on the crystal's structure and ground state.", "Its volume ends 9% smaller than in the measured structure from which it began. The calculation leaves out thermal and zero-point expansion."]}, "run_times": {"this_property": ["HSE06 single point with band energies (46 atoms, 16 k-points, bands at 5 k-points): 25 s on 16 vCPUs (AMD EPYC).", "r²SCAN single point, 2 runs (46 atoms): 7 s (24 k-points) and 39 s (90 k-points) on 16 vCPUs.", "r²SCAN single point with band energies, 3 runs (46 atoms, 24 k-points): from 7 s (bands at 15 k-points) to 20 s (bands at 102 k-points) on 16 vCPUs (AMD EPYC), summing to 39 s.", "r²SCAN+SOC single point with band energies (46 atoms, 24 k-points, with a search for the band edges over many further k-points): 22 s on 16 vCPUs (AMD EPYC).", "Together these used 35 vCPU-minutes.", "Of these, the runs added for a study of the band edges with spin–orbit coupling (methods run: r²SCAN, r²SCAN+SOC) used 29 vCPU-minutes.", "A calculation may also rest on runs that weren't added for it."]}}